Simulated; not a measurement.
{"formula": "MnAl3", "space_group": "P4_2/mnm", "property": "optical response and colour of a metal", "method": {"name": "r²SCAN", "program": "dft", "known_error": "In our tests on 21 metals, its reflectance near 633 nm missed the measured one by 4 percentage points in the median, but by 19 to 28 in copper, TiN and AuAl₂, and in an earlier test by 38 in VN."}, "notes": ["The spectrum is that of independent particles, without local fields or spin–orbit coupling. The free electrons' damping isn't calculated, but taken as 0.1 eV. The transitions between bands are smeared by 0.1 eV, and their lifetimes, which would smooth peaks and dips, are left out.", "A reflectance is a flat surface's at normal incidence, and the colour is that of its mirror reflection in daylight. They and ε are means over polarisations. The film is free-standing and has that mean ε, and the sunlight is AM1.5G. The sphere is far smaller than the wavelength, and a value for a range is a mean over photon energy.", "These are the figures of the magnetic order that is given, and can change much with that order. The plasma energy and colour can be far off if the moments are false.", "The remaining notes are on the crystal's structure and ground state.", "r²SCAN can give a metal moments that are too large, or that the real one lacks, and can choose the wrong order."], "caution": "Some of these results are doubtful; see the notes after them.", "values": {"unscreened_plasma_energy_of_free_electrons_eV": null, "polarisation_of_plasmon_and_onset": "none, as they are those of the mean ε", "lowest_plasmon_eV": null, "interband_onset_eV": null, "reflectance_percent": {"450 nm": 49, "550 nm": 50, "633 nm": 49, "650 nm": 49}, "permittivity_at_633_nm": {"ε1": 15, "ε2": 20}, "interband_ε2": {"0.5 eV": 9.4, "0.75 eV": 14, "1 eV": 19, "1.25 eV": 20, "1.5 eV": 19, "2 eV": 20, "3 eV": 20, "5 eV": 13}, "colour_CIELAB": {"L*": 76, "a*": -1, "b*": 0, "C*": 1}, "sunlight_absorbed_by_an_opaque_piece_percent": 51, "daylight_through_a_10_nm_film_percent": 20, "width_of_hyperbolic_range_eV": 0.0, "absorption_of_a_small_sphere_in_water_um2_per_um3": {"400 to 700 nm": 8.6, "700 to 1350 nm": 2.9}, "mean_interband_ε2_from_800_to_2500_nm": 17}, "structure": {"cell": {"a": 6.334, "c": 6.48}, "sites": [["Mn", "4f", 0.1405, 0.1405, 0], ["Al", "4c", 0, 0.5, 0], ["Al", "8j", 0.3372, 0.3372, 0.2575]], "relaxed_in": "r²SCAN", "starting_structure": "a calculated one from the Alexandria database"}, "ground_state": {"method": "r²SCAN", "program": "dft", "energy_above_hull_meV_per_atom": 90, "magnetic_order": "antiferromagnetic"}, "notes_on_the_results": {"notes": ["In this method it is a semimetal, whose few free carriers depend on how the Fermi level is smeared. Their plasma energy comes out about 1.0 eV, which is too rough to count as a value, and the plasmon gets none either.", "Up to 8 eV, the mean ε₂ of the transitions between bands has local peaks of 20 at 1.3 eV and 22 at 2.3 eV. It is already over 1 at 0.3 eV, the lowest energy that is looked at, so no onset is given.", "At 633 nm, depending on the polarisation, it reflects 51% across c and 43% along c, a contrast of 8 points.", "The absorption of a small sphere of it in water has no strong, clear peak between 0.5 and 5 eV, but rises to 39 μm² per μm³ by 5 eV. The sphere's plasmon needs ε₁ near −3.5 and a small ε₂.", "From 3.96 eV to 4.09 eV, ε₁ is negative for one polarisation and positive for another. But to count as hyperbolic it has to be larger in size than ε₂ in both, and no such range is 0.05 eV wide. Within that stretch it comes nearest at 4.01 eV, where ε is 0.75 + 20i across c and −0.88 + 22i along c.", "The remaining notes are on the crystal's structure and ground state.", "Another structure of this formula, one built by analogy with a form of CrAl₃, in space group I4/mmm, lies 85 meV per atom below the crystal."]}, "run_times": {"this_property": ["r²SCAN single point with independent-particle optics (16 atoms, 320 k-points, 98 empty bands, k·p interpolation between the k-points, spin-polarised): 24 min on 16 vCPUs (AMD EPYC)."]}}